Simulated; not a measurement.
{"formula": "Mg8SnBi2", "space_group": "C2/m", "property": "orbital make-up of the electronic states", "method": {"name": "r²SCAN, with Löwdin's projections of the states", "program": "our DFT code", "known_error": "In our tests on 61 crystals, our DFT code and VASP agreed within 0.05 eV on a centre and 1 point on a share nine times in ten, but another choice of orbitals often changes a share by 10 to 60% of itself, and typically moves a centre by 0.1 eV, or by 0.3 for an early metal's d and 0.7 for a metal's p."}, "notes": ["Our DFT code projects the states on free atoms' orbitals, made orthogonal by Löwdin's method, and our own script averages over energy, so counts and shares are approximate.", "A shell's centre is the mean energy of the middle 80% of its filled states, over all its element's atoms, and its marks are the means around their 10% and 90% points. Its count includes its share of the bonds, so a formally empty shell has one too.", "Energies are from the Fermi level, and states are counted down to −17 eV. A shell may have gaps between its marks, so its centre is a mean and needn't be a level. Weight in a distant band can pull a mark far out, and the centre too.", "Densities of states are of both spins, and are converged to about 5%, except beside narrow peaks and in dips. Those at the Fermi level are averaged over about 0.1 eV, so beside a steep edge they take in its tail.", "These states are calculated without spin–orbit coupling, which would split Bi 6p and Sn 5p."], "caution": "Some of these results are doubtful; see the notes after them.", "values": {"filled_shells": {"Sn 5s": {"electrons_per_atom": 1.8, "centre_eV": -7.54, "lower_mark_eV": -8.7, "upper_mark_eV": -3.2}, "Sn 5p": {"electrons_per_atom": 4.1, "centre_eV": -2.83, "lower_mark_eV": -5.2, "upper_mark_eV": -0.7}, "Bi 6s": {"electrons_per_atom": 1.9, "centre_eV": -11.35, "lower_mark_eV": -12.0, "upper_mark_eV": -7.3}, "Bi 6p": {"electrons_per_atom": 4.5, "centre_eV": -3.03, "lower_mark_eV": -5.2, "upper_mark_eV": -1.0}}, "states_at_the_fermi_level_per_eV_per_atom": 0.38, "mean_states_per_eV_per_atom_in_ranges_from_the_fermi_level": {"−1.5 to 0 eV": 0.37, "−0.3 to 0 eV": 0.34, "0 to 0.3 eV": 0.35, "0 to 1.5 eV": 0.39}, "shares_at_the_fermi_level_percent": {"Bi 6p": 14, "Sn 5p": 10, "Sn 5s": 1, "Bi 6s": 1, "the rest": 74}, "states_at_the_fermi_level_per_eV_per_atom_of_its_element": {"Sn 5s": 0.053, "Sn 5p": 0.43, "Bi 6s": 0.017, "Bi 6p": 0.28}}, "structure": {"cell": {"a": 16.139, "b": 4.485, "c": 7.6, "beta": 105.63}, "sites": [["Mg", "4i", 0.0924, 0, 0.4501], ["Mg", "4i", 0.1755, 0, 0.9065], ["Mg", "4i", 0.3702, 0, 0.8285], ["Mg", "4i", 0.4602, 0, 0.2801], ["Sn", "2a", 0, 0, 0], ["Bi", "4i", 0.2717, 0, 0.3077]], "relaxed_in": "r²SCAN", "starting_structure": "a calculated one from the Alexandria database"}, "ground_state": {"method": "r²SCAN", "program": "our DFT code", "energy_above_hull_meV_per_atom": 113, "magnetic_order": "none"}, "notes_on_the_results": {"notes": ["Within 1.5 eV of the Fermi level the density of states, per eV and atom and averaged over about 0.1 eV, is highest (0.52) at the upper end of that range. Within 1.5 eV of the Fermi level it is lowest (0.32) at +0.45 eV.", "The rest of the states lies in shells that aren't named, such as most elements' outer s, or in no orbital, as between the atoms. At the Fermi level it is so large that the named shells are a poor description. Most metals' empty p shells aren't projected on, so their neighbours' counts and shares take in part of that weight."]}, "run_times": {"this_property": ["Our DFT code, r²SCAN single point with density of states (11 atoms, 320 k-points, 2,025-point k-mesh for the density of states): 63 s on 16 vCPUs (AMD EPYC)."]}}